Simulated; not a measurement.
{"film": "amorphous InGaZnO₄ of low density (4.75 g/cm³)", "defect": "one or two trapped holes", "series": "Trapped holes in amorphous InGaZnO₄ of low density (4.75 g/cm³), from site to site", "method": "Plane-wave PAW DFT in our DFT code, at the one k-point (¼, ¼, ¼) and at the film's own fixed lattice. r²SCAN found the structures, with the middle of a smooth cutoff at 330 eV in the searches and then at 540 eV. HSE06, DD-PBE0 and HISS are single points at those structures, at 510 eV. DD-PBE0 has 1/ε∞ = 0.337 of exact exchange, by the film's calculated ε∞, and HISS is a double range-separated hybrid. An even number of electrons was relaxed without spin, and then tested for a lower magnetic state in r²SCAN, but not in the hybrids. \"HSE06, relaxed\" is no single point, but has each structure converged again in HSE06. At each charge DFT relaxed starting structures about the site. Where a first round of those gave a form of the wanted sort, with an even number of electrons, a learned potential proposed more. The lowest form of that sort was taken, which needn't be the lowest in the cell. Where hops were searched, it then settled, step by step, into any lower minimum that it reaches with its charge kept, either over less than 0.2 eV or, if that minimum is no hop away, by a way no higher than its lowest hop. The film wasn't annealed about it. No atom comes or goes, and charge 0 is the perfect film. At +2 two O are bonded, as a peroxide. The first starts lay within about 3.5 Å of the chosen O, and were followed wherever they relaxed to. At +1 one hole is trapped, within 4.2 Å of the chosen O, and may lie on other atoms. A single hole counts as trapped if two atoms have at least 0.45 of its spin in r²SCAN, by Hirshfeld's moments. r²SCAN tends to spread a hole, and to distort the film too little about it. It may find none where a hybrid would, and the hybrids' single points may bind one too weakly. That, or a missed form, would make the correlation energy U too low. So a hole was also relaxed in HSE06 directly, with the metals pushed back from one O near the defect, and the spin set there. It began from r²SCAN's lowest minimum, or from the form with no hole, and r²SCAN's starts may include its result. In \"HSE06, relaxed\", levels and comparisons between sites take the lower of the two forms, unless that hole went over 4.2 Å away. Where it's over 0.1 eV the lower, those comparisons leave out the other methods' values that involve this charge, as a film's means always do. They leave out those values in every method where HSE06's hole didn't stay at the defect, and r²SCAN's lies over 0.2 eV above one that spread or went elsewhere. A formation energy has the Fermi level at the same method's conduction edge and has Kumagai and Oba's correction for a charge's images. A level (q/q′) is the Fermi level at which those charges' lowest forms tie. Unless they say otherwise, levels are counted from the same method's conduction edge in the perfect cell, with its atoms at rest, so a positive one is in the band. The valence edge is that cell's highest filled level, and a level under it means that the holes would rather be in the band. Two charges' forms may lie at different places, and what is calculated from both then includes the energy of that move. The edges are from a 2×2×2 mesh through Γ. Electrons that spread over more than a quarter of the atoms are the band's, and give no value. Atoms' charges and spins, lengths and harmonic wavenumbers are r²SCAN's, the last with all but the defect's own atoms held. A free energy adds the ideal gases, those atoms' modes and an O₂'s spin states, less the chosen O's three modes for each O of the film that those atoms include or replace, and no other change in the film's vibrations or edges. To see whether the glass itself had relaxed, each of r²SCAN's forms was undone and relaxed, which can miss a gain. A form one hop away wasn't, and may include one. It's the end of a hop that was recorded, and others may end lower. In, Ga and Zn count as bonded to O, F or N within 2.65, 2.35 and 2.5 Å, and to Cl within 0.35 more. Two anions are bonded within 2.1 Å, or 2.3 with Cl. A metal's count of O leaves out an added O₂. Its bond to O is broken or made if it passes that length by 0.15 Å on both sides. Coordinates are in Å from the middle of the defect's anions, or from the O that has most of a lone hole, as are a form's distances to the chosen site and to other forms. The film's change leaves out any atom that is added or taken out, with its bonds.", "film's_making": "The film is modelled by 8 cubic, periodic and stoichiometric cells of 168 atoms, with no surface and no hydrogen of their own. A learned potential cooled each from a melt, at 10 K/ps from 1,900 to 700 K, in a swollen box that it then released, which left it less dense, with wider voids. r²SCAN relaxed the cells to zero pressure, though a cube keeps a shear stress of about 1 GPa, and aged them: it put a vacancy (neutral, and +2) or a proton at each O, or a hydride beside each metal atom, relaxed, undid that and relaxed again, and kept any form that was over 0.04 eV lower with no O–O or metal–metal bond. A wider search can still find lower ones. A sputtered or ALD film isn't made so, and its structure may differ.", "known_errors": "At 30 sites of ten such defects in three compositions, r²SCAN's search was repeated with up to twice the starts and other random shakes. Of their 55 forms, 51 kept their energy within 0.05 eV. The other four differed by 0.3 to 0.5 eV (20 to 35% of r²SCAN's mean gap), two each way, so a search can miss a lower form. In cells four times as large, relaxed again in r²SCAN at the lower cutoff and with no new search, 55 formation energies moved by 0.13 eV, and 39 levels by 0.12 (root mean squares; both about 9% of that gap). Those of charged added O, of two holes and of two trapped electrons moved by up to 0.5. One lone hole spread further there. At the same structures, 16 r²SCAN levels differed in VASP by 0.04 eV, and 47 formation energies by 0.08 (root mean squares; 3 and 6% of that gap). From each method's conduction edge, 27 two-electron levels of added O, and of N, F or Cl in an O's place, lay on average 0.60 eV higher in r²SCAN than in the RPA with G₀W₀'s edge, and 0.42 higher in HSE06 (20 and 14% of G₀W₀'s gap). DD-PBE0's and HISS's differed from the RPA's by 2 and 4% of it (root mean squares).", "lab_check": "No energy or level of this defect in an amorphous film was compared with a measurement, so those and their trends with composition are unchecked. We found no sound measured energy of a peroxide of In, Ga or Zn. In crystals, the enthalpies of making Li₂O₂, SrO₂ and BaO₂ from their metals' oxides and O₂ were compared with measured ones, at 298 K and with r²SCAN's harmonic modes. HSE06's were too high by 0.29 eV for each added O (a root mean square; 49% of their size), which misses our bar of 0.2 eV, DD-PBE0's by 49%, HISS's by 41% and r²SCAN's by 27%. HSE06's changes between metals were off by 17% of the measured changes, within our bar of 50%. In crystalline β-Ga₂O₃ a spin resonance is put down to a hole that traps itself on one O, though that is disputed. r²SCAN's search found none there, which is a miss. HSE06's direct relaxation was added after that, and so doesn't count, but traps one, with its level 0.14 eV (3% of the gap) over the valence edge. HSE06's gap of amorphous InGaZnO₄ is 21% under measured ones, and DD-PBE0's and HISS's are 8 to 9% over.", "cell": {"atoms": "In24 Ga24 Zn24 O96", "side_Å": 13.71, "film's_density_g/cm³": 4.75}, "site": "cell 4, site 78, an O that was chosen for having the largest share of its cell's highest filled level in r²SCAN", "that_O_in_the_perfect_film": {"its_metals_(and_how_many_O_each_has)": "Ga at 1.85 Å (4 O), Zn at 1.99 Å (4 O), In at 2.07 Å (5 O)", "Bader_charge_e": -1.3, "electron's_potential_energy_over_the_mean_at_O_eV": 0.94, "atoms_within_3.5_Å_of_it_xyz": "O 0.00 0.00 0.00; Ga 1.27 -1.08 -0.79; Zn 1.34 0.99 1.09; In -1.92 -0.66 0.40; O 2.65 0.04 -0.15; O 0.05 2.18 1.90; O 1.06 -2.69 0.06; O -2.13 -1.09 -1.68; O -1.24 -1.90 2.11; O -2.61 1.06 1.41; O 1.39 -1.25 -2.61; O 1.82 2.72 -0.72; Ga -1.60 2.66 1.32; Ga -0.02 -3.09 1.49; Ga 2.90 1.36 -1.36"}, "cell's_gap_eV": {"r²SCAN": 1.08, "HSE06": 2.24, "DD-PBE0": 3.78, "HISS": 3.04, "HSE06, relaxed": 2.31}, "calculated_static_permittivity_in_the_correction": 8.0, "charges": [{"charge": "+2", "starting_structures": "45, of which 3 shared their charge with a band, or had no bond to hold it", "it_is": "a peroxide ion", "bonds": ["O–O at 1.487 Å"], "its_anions": [{"atom": "O", "its_metals_(and_how_many_O_each_has)": "In at 2.15 Å (4 O), In at 2.52 Å (5 O)", "Bader_charge_e": -0.68}, {"atom": "O", "its_metals_(and_how_many_O_each_has)": "Ga at 1.96 Å (4 O), In at 2.20 Å (4 O)", "Bader_charge_e": -0.73}], "from_the_chosen_site_Å": 3.86, "film's_change": {"furthest_move": "O by 1.26 Å", "move_over_0.5_Å": "3 O", "bonds_broken": "1 In–O and 1 Zn–O", "bonds_made": "1 Zn–O"}, "atoms_within_3.5_Å_xyz": "O -0.37 -0.43 0.49; O 0.37 0.43 -0.49; Ga 0.70 -0.67 -2.07; In 1.41 1.80 0.88; In -2.50 -0.29 0.65; O 1.73 0.31 2.32; In -0.03 -0.68 2.97; O -0.89 -1.34 -2.62; O -0.10 -3.29 -0.62; O 2.32 -2.31 0.87; O -2.07 -0.33 2.68; Ga 0.76 -3.22 0.99; O 2.34 -1.35 -2.20", "its_own_atoms'_wavenumbers_cm⁻¹": [864, 503, 411, 274, 202, 161], "formation_energy_eV": {"r²SCAN": 3.41, "HSE06": 3.77, "DD-PBE0": 5.05, "HISS": 4.55, "HSE06, relaxed": 3.81}, "of_which_the_images'_correction_in_r²SCAN_eV": 0.68}, {"charge": "+1", "starting_structures": "12, of which 12 spread the hole over many atoms", "no_form_in_r²SCAN": "r²SCAN found none here.", "the_hole_as_it_relaxed_in_HSE06_directly,_with_that_method's_lengths_and_spins": {"atoms_with_at_least_0.1_of_the_hole's_spin": [{"atom": "O", "its_metals_(and_how_many_O_each_has)": "Ga at 1.88 Å (4 O), Zn at 1.95 Å (5 O), In at 2.17 Å (5 O)", "spin": 0.26}, {"atom": "O", "its_metals_(and_how_many_O_each_has)": "Ga at 1.85 Å (4 O), Ga at 1.91 Å (4 O), Zn at 1.95 Å (5 O)", "spin": 0.16, "from_the_first_Å": 2.57}, {"atom": "O", "its_metals_(and_how_many_O_each_has)": "Ga at 1.84 Å (5 O), Ga at 1.85 Å (4 O), Zn at 1.87 Å (5 O)", "spin": 0.15, "from_the_first_Å": 2.81}, {"atom": "Zn", "spin": 0.15, "from_the_first_Å": 1.95}], "from_the_chosen_site_Å": 0.08, "from_the_other_charges'_forms_Å": {"+2": 3.9}, "film's_change": {"furthest_move": "O by 0.13 Å"}, "formation_energy_eV": {"HSE06, relaxed": 2.15}, "notes": ["Here, the program warns of unconfirmed_state in relaxed HSE06."]}}], "levels_from_the_conduction_edge_eV": {"(+2/0)": {"r²SCAN": -1.71, "HSE06": -1.89, "DD-PBE0": -2.53, "HISS": -2.27, "HSE06, relaxed": -1.91}, "(+2/+1)": {"HSE06, relaxed": -1.67}, "(+1/0)": {"HSE06, relaxed": -2.15}}, "those_levels_over_the_valence_edge_eV": {"(+2/0)": {"r²SCAN": -0.63, "HSE06": 0.35, "DD-PBE0": 1.25, "HISS": 0.77, "HSE06, relaxed": 0.4}, "(+2/+1)": {"HSE06, relaxed": 0.64}, "(+1/0)": {"HSE06, relaxed": 0.16}}, "correlation_energy_U,_the_second_electron's_level_less_the_first's_eV": {"HSE06, relaxed": -0.48}, "notes": ["In r²SCAN the level (+2/0) is under the valence edge, so that charge's holes would rather be in the band."], "note_on_the_runs": "A run of rough relaxations has up to four, with the time of all and the steps of the longest.", "run_times": ["rough r²SCAN relaxations of a search, in our DFT code, 24 runs (168 atoms): 200 to 1,673 s each on 4 vCPUs (AMD EPYC, Intel Xeon).", "relaxations with a learned potential, and not DFT (168 atoms): 7 s on one shared H100.", "r²SCAN relaxation and single point, in our DFT code (168 atoms): 414 s on 8 vCPUs (Intel Xeon).", "single points in HSE06, DD-PBE0, HISS, with the search for lower states, in our DFT code, 2 runs (168 atoms): 44 to 67 s each on one H100.", "HSE06 relaxation and single point, in our DFT code, 3 runs (168 atoms): 27 to 121 s each on one H100.", "r²SCAN force constants by finite differences, in our DFT code, 2 runs (168 atoms): 277 to 468 s each on 8 vCPUs (AMD EPYC).", "rough r²SCAN relaxations of a search, in our DFT code (168 atoms): 79 s on 8 vCPUs (AMD EPYC).", "r²SCAN relaxation and single point, in our DFT code (168 atoms): 14 s on one H200.", "rough r²SCAN relaxations of a search, in our DFT code (168 atoms): 8 s on one H200.", "single points in r²SCAN, HSE06, DD-PBE0, HISS, with the search for lower states, in our DFT code (168 atoms): 135 s on one H200.", "single points in HSE06, with the search for lower states, in our DFT code (168 atoms): 42 s on one H200."]}